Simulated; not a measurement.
{"formula": "KLuFeS3", "space_group": "Cm", "property": "refractive index and optical absorption", "method": {"name": "r²SCAN by independent particles, moved to HSE06's gap, without excitons, local fields, phonons or spin–orbit coupling", "program": "dft", "known_error": "We have no test on magnets, and in our tests on 54 other crystals with direct gaps over 1.2 eV, it missed the refractive index measured below the gap by 3% on average."}, "notes": ["HSE06 can open a false gap in a magnetic chalcogenide, pnictide or intermetallic compound of V, Cr, Fe, Co or Ni that is really a metal, or make a real gap far too wide: in one of our tests three times the measured one.", "The onsets share the error of HSE06's gap. In our tests on 44 magnetic insulators of 3d metals, HSE06 missed the measured gap, mostly an edge of absorption, by 0.7 eV on average, and was usually too wide.", "Coordinates of k are in the reciprocal axes of the conventional cell.", "The remaining notes are on the crystal's structure and ground state.", "r²SCAN's large moments can open a gap in a chalcogenide or pnictide of Fe, Co or Ni that is really a metal, as FeSe is, though a real gap may also be over twice as wide.", "r²SCAN can choose the wrong magnetic order, or give one to a crystal that really has none."], "caution": "Some of these results are doubtful; see the notes after them.", "values": {"refractive_index_at_long_wavelengths": 2.29, "electronic_permittivity": 5.29, "refractive_index_at_589_nm": 2.38, "refractive_index_at_589_nm_by_polarisation": {"at 33° from a": 2.1, "along b": 2.26, "at 51° from c": 2.79}, "birefringence_at_long_wavelengths": 0.543, "birefringence_at_589_nm": 0.693, "abbe_number": null, "onset_of_direct_absorption_at_1_per_μm_eV": 1.87, "onset_above_band_gap_eV": 0.01, "onset_of_direct_absorption_at_10_per_μm_eV": 1.87, "direct_absorption_at_589_nm_per_μm": 6.4, "efficiency_of_an_ideal_solar_cell_0.5_μm_thick_by_direct_absorption_percent": 24.4}, "structure": {"cell": {"a": 17.447, "b": 15.443, "c": 9.185, "beta": 107.98}, "sites": [["K", "2a", 0, 0, 0], ["K", "2a", 0.4988, 0, 0.9988], ["K", "4b", 0.0001, 0.2513, 0.9984], ["K", "4b", 0.2013, 0.3762, 0.4547], ["K", "4b", 0.2023, 0.1247, 0.4559], ["Lu", "2a", 0.2694, 0, 0.0803], ["Lu", "2a", 0.7681, 0, 0.0779], ["Lu", "4b", 0.2684, 0.2501, 0.0835], ["Lu", "4b", 0.4318, 0.1243, 0.3732], ["Lu", "4b", 0.4324, 0.3755, 0.3686], ["Fe", "2a", 0.0668, 0, 0.6359], ["Fe", "2a", 0.5635, 0, 0.6328], ["Fe", "4b", 0.0619, 0.2544, 0.6309], ["Fe", "4b", 0.1355, 0.3747, 0.8172], ["Fe", "4b", 0.1386, 0.1181, 0.8238], ["S", "2a", 0.0411, 0, 0.3749], ["S", "2a", 0.2059, 0, 0.7565], ["S", "2a", 0.3292, 0, 0.3818], ["S", "2a", 0.5402, 0, 0.3735], ["S", "2a", 0.7023, 0, 0.7632], ["S", "2a", 0.8306, 0, 0.3817], ["S", "4b", 0.0034, 0.1271, 0.6897], ["S", "4b", 0.0412, 0.2514, 0.3747], ["S", "4b", 0.1602, 0.3753, 0.0776], ["S", "4b", 0.1605, 0.1236, 0.081], ["S", "4b", 0.1977, 0.2463, 0.7639], ["S", "4b", 0.3299, 0.251, 0.3835], ["S", "4b", 0.3711, 0.1258, 0.0714], ["S", "4b", 0.3714, 0.3743, 0.069], ["S", "4b", 0.4964, 0.1236, 0.6921]], "relaxed_in": "r²SCAN", "starting_structure": "a calculated one from the Open Quantum Materials Database"}, "ground_state": {"method": "r²SCAN", "program": "dft", "energy_above_hull_meV_per_atom": 17, "magnetic_order": "ferrimagnetic"}, "notes_on_the_results": {"notes": ["Every transition is moved up by 1.65 eV, which makes the least direct gap 1.87 eV, as in HSE06. That is also its band gap, to within 0.02 eV. The spectrum's run in the DFT code moved the transitions up by 1.42 eV, and our own script moved them from there to HSE06's direct gap, keeping their dipoles and finding the change in ε₁ by the Kramers–Kronig relation.", "The transition across r²SCAN's least direct gap, at the zone-boundary point k = (0, 0, 0.5), is weak: its Kane energy 2|p|²/m is 0.04 eV, as a mean over polarisations. No transition at that point up to 3.0 eV higher has a mean Kane energy of 1 eV. But absorption is strong just above that gap, so the transition across the least direct gap doesn't describe the edge.", "Some polarisation reaches 1 per μm at 1.87 eV, and at 2.94 eV all of them do, a spread of 1.07 eV. The first polarisation lies along b and the last at 30° from a, 90° apart. In between, the strongest absorption falls back to 0.01 per μm, at 2.00 eV.", "Up to 9 eV, the mean ε₂, smoothed by 0.1 eV, has peaks of 4.2 at 1.9 eV and 3.0 at 3.7 eV.", "Light of 589 nm lies above the direct gap, so the index there is the real part of a complex one, which we haven't tested and which can change fast with the wavelength. The mean index doesn't rise from 656 nm to 486, where it is 3.40 and 2.25, so it has no Abbe number.", "The mean indices, the absorption, its onsets and the efficiency are from n and k averaged over the three principal polarisations, whose permittivities are the eigenvalues of the complex tensor. The electronic permittivity is the mean of those eigenvalues in the static limit, and so needn't be the mean index squared. At 589 nm the three polarisations have indices of 2.10, 2.26 and 2.79, and coefficients 4πk/λ of 0.45, 12 and 6.8 per μm. The onsets that are given for single polarisations are for linear ones, which needn't be these. Where the polarisations differ much, a real film or powder can be far from their mean, depending on its grains' size and orientation.", "Sunlight (AM1.5G) offers 18.2 mA/cm² above the band gap of 1.85 eV, of which a film 500 nm thick on a mirror, with no reflection at its front, absorbs 17.1. With only the radiative loss of a perfect absorber with that gap, a film's efficiency would be 24.4%. That is as uncertain as the absorption near the edge.", "At photon energies where a polarisation has a negative ε₁ and an ε₂ under 0.05, it reflects light and hardly absorbs it, so its k counts as zero in the absorption, the onsets and the efficiency.", "The shift exceeds the gap that it corrects, so the strength of the absorption near the edge is uncertain. Where that absorption is strong, the index is uncertain too, even at long wavelengths. In a magnet one shift for all transitions is crude, and those within an ion's own shell, which colour many such crystals, are missing.", "The remaining notes are on the crystal's structure and ground state.", "The crystal's relaxation began in space group P2_1/m with 12 atoms in the primitive cell, and didn't keep that symmetry.", "Against the structure on which the magnetic orders were first compared, the lowest one's relaxation shifts atoms by up to 0.13 Å."]}, "run_times": {"this_property": ["HSE06 single point with band energies (48 atoms, 4 k-points, bands at 1 k-point, spin-polarised): 83 s on 32 vCPUs (Intel Xeon).", "PBEsol+U single point (48 atoms, 3 k-points, spin-polarised): 3.0 min on 4 vCPUs (Intel Xeon).", "PBEsol+U single point (48 atoms, 3 k-points, spin-polarised): 24 s on 16 vCPUs (Intel Xeon).", "PBEsol+U search for the lowest filling of the orbitals (48 atoms, 3 k-points, spin-polarised, light settings): 5.8 min on 16 vCPUs (Intel Xeon).", "HSE06 single point with band energies (48 atoms, 4 k-points, bands at 1 k-point, spin-polarised): 35 min on 32 vCPUs (Intel Xeon).", "r²SCAN single point with independent-particle optics (48 atoms, 36 k-points, 570 bands, k·p interpolation between the k-points, spin-polarised): 11 min on 16 vCPUs (Intel Xeon).", "r²SCAN single point with independent-particle optics (48 atoms, 36 k-points, 1 k-point for the optics, 139 empty bands, spin-polarised): 13 min on 16 vCPUs (Intel Xeon).", "Together these used 28 vCPU-hours.", "Of these, the runs added for an absorption spectrum (methods run: r²SCAN) used 6.5 vCPU-hours.", "A calculation may also rest on runs that weren't added for it."]}}